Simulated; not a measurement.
{"formula": "Pd3Se2", "space_group": "Cmcm", "property": "relaxed structure and formation energy", "method": {"name": "r²SCAN", "program": "dft", "known_error": "On compounds other than oxides and halides in our tests, it missed measured formation enthalpies by 0.06 eV per atom and volumes by 1.6% on average. Its competing phases and elements may have used any of our builds. Put on one zero, their energies agreed within 0.13 meV per atom in nine of ten, but about one magnetic run in fifty ended in another state."}, "notes": ["A learned potential took the relaxation's first steps, and DFT finished it. No distortion of lower symmetry was looked for, except any that an order of spins or orbitals brings, so the crystal may be unstable against one.", "The hull is built from a list of measured and predicted phases of these elements, in the same method. Most of those were relaxed by a learned potential and then loosely by DFT, which in a few left the potential's cell as it was.", "In our tests the cohesive energies of 22 transition metals missed by 0.4 eV per atom on average, and a compound carries its elements' errors in proportion.", "The states at the Fermi level are averaged over about 0.1 eV.", "A label such as Pd1 counts that element's sites, in the structure's order.", "The formation energy is relative to fcc Pd (ferromagnetic in r²SCAN, unlike the real metal; the moments lower that metal by about 10 meV per Pd atom) and trigonal Se."], "structure": {"cell": {"a": 3.591, "b": 12.294, "c": 7.805}, "sites": [["Pd", "4c", 0, 0.4641, 0.25], ["Pd", "8f", 0, 0.3363, 0.5696], ["Se", "4a", 0, 0, 0], ["Se", "4c", 0, 0.2606, 0.25]], "relaxed_in": "r²SCAN", "before_relaxation": {"source": "a calculated one from the Alexandria database", "space_group": "Cmcm", "cell": {"a": 3.607, "b": 12.391, "c": 7.876}, "sites": [["Pd", "4c", 0, 0.4644, 0.25], ["Pd", "8f", 0, 0.3358, 0.5673], ["Se", "4a", 0, 0, 0], ["Se", "4c", 0, 0.2603, 0.25]]}}, "values": {"formation_energy_eV_per_atom": -0.252, "energy_above_hull_meV_per_atom": 76, "cohesive_energy_eV_per_atom": 3.72, "band_gap_eV": 0.0, "states_at_fermi_level_per_eV_per_atom": 0.54, "unenhanced_sommerfeld_coefficient_mJ_per_K2_per_mol_of_atoms": 1.28, "density_g_per_cm3": 9.2, "volume_Å3_per_atom": 17.23, "magnetic_order": "none", "dimensions_of_bonding": 3, "is_polar": false, "nearest_neighbours_Å": {"Pd–Se": 2.5}, "neighbours": {"Pd1": "5 Se (1 at 2.50 and 4 at 2.69 Å) and 4 Pd (2 at 2.83 and 2 at 2.95 Å)", "Pd2": "5 Se (2 at 2.57, 1 at 2.66 and 2 at 2.75 Å) and 5 Pd at 2.82 to 2.98 Å", "Se1": "8 Pd (4 at 2.69 and 4 at 2.75 Å)", "Se2": "7 Pd (1 at 2.50, 4 at 2.57 and 2 at 2.66 Å)"}, "lowest_mixture_of_other_formulas": [{"formula": "Pd7Se4", "space_group": "P2_12_12", "share_of_atoms": 0.654, "formation_energy_eV_per_atom": -0.302, "structure_is_from": "the Materials Project"}, {"formula": "Pd17Se15", "space_group": "Pm-3m", "share_of_atoms": 0.346, "formation_energy_eV_per_atom": -0.375, "structure_is_from": "the Materials Project"}], "energy_above_that_mixture_meV_per_atom": 76}, "notes_on_the_results": {"notes": ["Through its 5 Se, Pd1 shares faces with 2 Pd, edges with 6 Pd, and corners with 16 Pd (Pd–Se–Pd 114 to 180°). Through its 5 Se, Pd2 shares a face with 1 Pd, edges with 7 Pd, and corners with 15 Pd (Pd–Se–Pd 114 to 180°).", "Another structure of this formula, one built by analogy with a form of Ni₃Se₂, in space group R32, lies 59 meV per atom below the crystal. That structure has a formation energy of −0.311 eV per atom and 18.9 Å³ per atom, and is listed with 5 atoms in its primitive cell. On its own mesh of k-points, that structure's gap is zero in r²SCAN.", "The relaxed crystal is itself among the listed phases, one built by analogy with a form of Pd₃Te₂.", "No lower state came from starting with parallel spins."]}, "run_times": {"relaxation_and_ground_state": ["The learned potential PET-MAD, first guess at the structure, which DFT may not use (10 atoms): 15 s on 4 vCPUs (AMD EPYC).", "r²SCAN single point, 5 runs (10 atoms): from 11 s (240 k-points, light settings) to 40 s (540 k-points) on 4 vCPUs (AMD EPYC), summing to 1.8 min.", "r²SCAN relaxation (10 atoms, 270 k-points, 6 steps): 13 s on 16 vCPUs (AMD EPYC).", "r²SCAN single point with band energies (10 atoms, 288 k-points, bands at 236 k-points): 14 s on 16 vCPUs (AMD EPYC).", "Together these used 15 vCPU-minutes."]}}